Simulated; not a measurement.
{"formula": "Sr5Sn2P6", "space_group": "Pbam", "property": "phonon spectrum", "method": {"name": "harmonic phonons by finite displacements in r²SCAN+rVV10", "program": "The DFT code for the forces and phonopy 4.13 for the interpolation, with our own scripts for the force constants and sums", "known_error": "In our tests of r²SCAN on insulators without moments, the highest optical frequency at Γ, without any longitudinal shift, was typically 1.3% from the measured one (91 crystals) and the entropy at 298 K 1.2% (62), with nine in ten within about 6 and 4%, but one soft polar mode was 30% too low."}, "notes": ["The force constants are from frozen waves at 8 distinct wavevectors, on a superlattice that is at least 8 Å across. One 10.5 Å across wasn't run, since it might have passed our limits on one calculation's memory, time or number of runs.", "The LO–TO splitting is from Born charges and ε∞ found by perturbation theory with r²SCAN.", "The optical frequencies at Γ are without the shift of the longitudinal modes.", "On a superlattice under 10 Å across the displacements may be off by 5% or more, since it has few of the long waves on which they rest.", "The sums over the modes are given whether or not the crystal survives to each temperature, and leave out anharmonicity and thermal expansion.", "An instability between the calculated wavevectors could be missed, as could a weak one to a uniform strain.", "The Debye temperature is that of a Debye spectrum with the same mean frequency, and can lie far from the usual one, which rests on the sound waves.", "The dispersion's lines are in the reciprocal axes of the conventional cell, and run from Γ up to the wave that doubles the primitive cell. A point with * is interpolated, which is least sure for the lowest branches, and can make a real mode imaginary. At ζ = 0 the longitudinal modes have their shift for that direction. On a superlattice under 10 Å across, a low mode with * can be off by half or more, as one was in our test of HfVGe.", "Wavevectors q are in the reciprocal axes of the conventional cell.", "The values leave out spin–orbit coupling."], "caution": "The crystal's structure or ground state is in some doubt; see the notes after the results.", "values": {"has_imaginary_modes": false, "highest_frequency_cm-1": 336, "optical_frequencies_at_gamma_cm-1": [46, 47, 55, 61, 70, 72, 73, 76, 76, 77, 78, 79, 80, 80, 81, 85, 86, 89, 92, 92, 94, 99, 101, 102, 108, 108, 114, 115, 116, 118, 120, 126, 130, 141, 142, 146, 147, 151, 156, 185, 187, 189, 190, 191, 192, 192, 198, 203, 206, 208, 209, 210, 210, 213, 219, 224, 232, 241, 247, 251, 252, 252, 252, 290, 291, 295, 295, 306, 306, 311, 315, 322, 330, 330, 332], "highest_longitudinal_frequency_at_gamma_cm-1": 336, "frequencies_at_zone_boundary_cm-1": {"q = (0, 1/2, 0)": [30, 30, 37, 37, 52, 52, 52, 52, 70, 70, 73, 73, 79, 79, 80, 80, 82, 82, 88, 88, 92, 92, 92, 92, 100, 100, 105, 105, 112, 112, 115, 115, 124, 124, 127, 127, 142, 142, 142, 142, 159, 159, 188, 188, 188, 188, 190, 190, 197, 197, 205, 205, 209, 209, 212, 212, 222, 222, 234, 234, 247, 247, 251, 251, 252, 252, 290, 290, 295, 295, 309, 309, 315, 315, 327, 327, 334, 334], "q = (1/2, 0, 0)": [30, 30, 41, 41, 52, 52, 59, 59, 66, 66, 71, 71, 73, 73, 80, 80, 81, 81, 92, 92, 93, 93, 94, 94, 100, 100, 105, 105, 108, 108, 115, 115, 127, 127, 128, 128, 137, 137, 146, 146, 155, 155, 188, 188, 191, 191, 191, 191, 194, 194, 205, 205, 209, 209, 213, 213, 226, 226, 228, 228, 244, 244, 251, 251, 252, 252, 291, 291, 300, 300, 306, 306, 318, 318, 330, 330, 334, 334], "q = (1/2, 1/2, 0)": [37, 37, 40, 40, 45, 45, 50, 50, 74, 74, 78, 78, 80, 80, 80, 80, 82, 82, 91, 91, 92, 92, 94, 94, 97, 97, 100, 100, 106, 106, 110, 110, 126, 126, 128, 128, 141, 141, 148, 148, 155, 155, 189, 189, 189, 189, 190, 190, 191, 191, 205, 205, 209, 209, 220, 220, 223, 223, 229, 229, 245, 245, 251, 251, 252, 252, 291, 291, 298, 298, 308, 308, 315, 315, 329, 329, 335, 335], "q = (0, 0, 1/2)": [72, 76, 77, 80, 81, 82, 82, 84, 86, 87, 91, 93, 96, 97, 100, 100, 100, 102, 103, 105, 108, 112, 113, 114, 115, 116, 116, 118, 125, 126, 129, 129, 131, 136, 137, 138, 139, 142, 151, 152, 157, 157, 174, 176, 180, 181, 198, 199, 202, 203, 208, 214, 214, 214, 240, 241, 246, 248, 249, 251, 252, 259, 266, 267, 269, 271, 272, 273, 275, 276, 293, 294, 296, 297, 302, 304, 311, 314], "q = (0, 1/2, 1/2)": [73, 73, 77, 77, 85, 85, 86, 86, 86, 86, 93, 93, 93, 93, 99, 99, 99, 99, 107, 107, 111, 111, 112, 112, 113, 113, 120, 120, 125, 125, 126, 126, 131, 131, 144, 144, 146, 146, 146, 146, 157, 157, 175, 175, 180, 180, 198, 198, 203, 203, 211, 211, 215, 215, 240, 240, 246, 246, 250, 250, 256, 256, 267, 267, 270, 270, 272, 272, 274, 274, 294, 294, 297, 297, 303, 303, 313, 313], "q = (1/2, 0, 1/2)": [74, 74, 80, 80, 84, 84, 85, 85, 88, 88, 92, 92, 93, 93, 98, 98, 99, 99, 106, 106, 109, 109, 111, 111, 117, 117, 118, 118, 124, 124, 128, 128, 131, 131, 141, 141, 147, 147, 149, 149, 155, 155, 175, 175, 181, 181, 198, 198, 203, 203, 211, 211, 215, 215, 240, 240, 247, 247, 249, 249, 255, 255, 268, 268, 270, 270, 272, 272, 274, 274, 295, 295, 296, 296, 303, 303, 313, 313], "q = (1/2, 1/2, 1/2)": [77, 77, 81, 81, 84, 84, 84, 84, 89, 89, 89, 89, 92, 92, 96, 96, 105, 105, 106, 106, 106, 106, 113, 113, 116, 116, 121, 121, 122, 122, 122, 122, 133, 133, 146, 146, 147, 147, 147, 147, 154, 154, 175, 175, 181, 181, 198, 198, 203, 203, 211, 211, 215, 215, 240, 240, 246, 246, 252, 252, 253, 253, 268, 268, 270, 270, 272, 272, 273, 273, 296, 296, 296, 296, 303, 303, 313, 313]}, "dispersion_cm-1": {"(ζ, 0, 0)": {"ζ = 0": [0, 0, 0, 46, 47, 55, 61, 70, 72, 73, 76, 77, 77, 78, 79, 80, 80, 81, 85, 86, 89, 92, 94, 94, 99, 101, 102, 108, 108, 114, 115, 118, 118, 120, 125, 130, 142, 145, 147, 147, 151, 158, 187, 189, 190, 191, 192, 192, 192, 198, 203, 206, 208, 209, 210, 210, 219, 224, 228, 238, 241, 247, 251, 251, 252, 252, 289, 295, 295, 302, 306, 306, 315, 322, 328, 330, 332, 336], "ζ = 1/4*": [16, 21, 31, 42, 48, 54, 59, 62, 70, 71, 72, 75, 75, 76, 80, 80, 84, 85, 86, 87, 90, 93, 94, 99, 100, 100, 101, 104, 107, 112, 115, 116, 120, 126, 127, 131, 139, 142, 145, 150, 151, 157, 187, 188, 190, 191, 191, 191, 193, 196, 204, 206, 208, 209, 212, 212, 221, 225, 228, 234, 243, 246, 251, 251, 252, 252, 290, 293, 297, 301, 306, 306, 316, 320, 329, 330, 332, 335], "ζ = 1/2": [30, 30, 41, 41, 52, 52, 59, 59, 66, 66, 71, 71, 73, 73, 80, 80, 81, 81, 92, 92, 93, 93, 94, 94, 100, 100, 105, 105, 108, 108, 115, 115, 127, 127, 128, 128, 137, 137, 146, 146, 155, 155, 188, 188, 191, 191, 191, 191, 194, 194, 205, 205, 209, 209, 213, 213, 226, 226, 228, 228, 244, 244, 251, 251, 252, 252, 291, 291, 300, 300, 306, 306, 318, 318, 330, 330, 334, 334]}, "(0, ζ, 0)": {"ζ = 0": [0, 0, 0, 46, 47, 55, 61, 70, 72, 73, 76, 76, 77, 79, 79, 80, 80, 81, 85, 86, 89, 92, 92, 94, 99, 101, 102, 108, 109, 114, 115, 116, 118, 120, 125, 132, 141, 143, 147, 151, 151, 156, 185, 187, 189, 190, 191, 192, 198, 198, 203, 206, 208, 209, 210, 213, 213, 224, 232, 241, 243, 247, 251, 251, 252, 252, 289, 291, 295, 295, 306, 311, 315, 320, 322, 330, 332, 336], "ζ = 1/4*": [15, 19, 27, 41, 48, 52, 55, 69, 71, 72, 75, 75, 76, 78, 80, 80, 81, 84, 84, 85, 90, 91, 93, 95, 100, 101, 103, 107, 108, 112, 113, 119, 120, 123, 126, 131, 140, 141, 145, 146, 157, 158, 186, 187, 189, 190, 191, 191, 197, 197, 204, 206, 208, 209, 212, 212, 215, 225, 232, 238, 245, 247, 251, 252, 252, 252, 290, 290, 295, 295, 307, 311, 315, 318, 324, 328, 333, 335], "ζ = 1/2": [30, 30, 37, 37, 52, 52, 52, 52, 70, 70, 73, 73, 79, 79, 80, 80, 82, 82, 88, 88, 92, 92, 92, 92, 100, 100, 105, 105, 112, 112, 115, 115, 124, 124, 127, 127, 142, 142, 142, 142, 159, 159, 188, 188, 188, 188, 190, 190, 197, 197, 205, 205, 209, 209, 212, 212, 222, 222, 234, 234, 247, 247, 251, 251, 252, 252, 290, 290, 295, 295, 309, 309, 315, 315, 327, 327, 334, 334]}, "(0, 0, ζ)": {"ζ = 0": [0, 0, 0, 46, 47, 55, 61, 70, 72, 73, 76, 76, 77, 78, 79, 80, 81, 82, 85, 86, 89, 92, 92, 94, 99, 101, 102, 108, 108, 114, 115, 116, 118, 120, 125, 130, 141, 142, 147, 147, 151, 156, 185, 187, 190, 191, 192, 192, 192, 198, 203, 206, 208, 210, 210, 213, 219, 224, 230, 232, 241, 247, 251, 252, 252, 289, 291, 291, 295, 295, 306, 306, 311, 315, 322, 330, 330, 332], "ζ = 1/4*": [49, 51, 67, 69, 71, 74, 75, 77, 79, 82, 82, 84, 86, 90, 91, 93, 97, 98, 102, 102, 103, 104, 108, 110, 111, 112, 114, 114, 118, 120, 120, 122, 124, 124, 130, 132, 136, 138, 143, 147, 147, 148, 179, 182, 186, 188, 203, 203, 204, 208, 211, 212, 215, 217, 218, 223, 232, 233, 234, 235, 240, 243, 262, 263, 266, 279, 281, 283, 284, 286, 299, 301, 301, 304, 314, 314, 318, 320], "ζ = 1/2": [72, 76, 77, 80, 81, 82, 82, 84, 86, 87, 91, 93, 96, 97, 100, 100, 100, 102, 103, 105, 108, 112, 113, 114, 115, 116, 116, 118, 125, 126, 129, 129, 131, 136, 137, 138, 139, 142, 151, 152, 157, 157, 174, 176, 180, 181, 198, 199, 202, 203, 208, 214, 214, 214, 240, 241, 246, 248, 249, 251, 252, 259, 266, 267, 269, 271, 272, 273, 275, 276, 293, 294, 296, 297, 302, 304, 311, 314]}}, "density_of_states": {"bin_width_cm-1": 20, "percent_of_modes": [0, 1, 3, 8, 13, 13, 9, 7, 1, 6, 10, 5, 5, 6, 5, 6, 2]}, "mean_frequency_cm-1": 170, "mean_frequency_by_element_cm-1": {"Sr": 112, "Sn": 134, "P": 230}, "debye_temperature_of_the_mean_frequency_K": 326, "widest_gap_cm-1": 15, "branch_groups": [{"branches": 42, "range_cm-1": [0, 159], "kinetic_energy_percent": {"Sr": 66, "Sn": 23, "P": 11}}, {"branches": 36, "range_cm-1": [174, 336], "kinetic_energy_percent": {"P": 87}}], "zero_point_energy_meV_per_atom": 31.6, "vibrational_free_energy_meV_per_atom": {"50 K": 31, "100 K": 27, "200 K": 8, "298 K": -23, "600 K": -158, "1000 K": -396}, "vibrational_entropy_J_per_K_mol_atoms": {"50 K": 3.7, "100 K": 11.7, "200 K": 24.9, "298 K": 33.9, "600 K": 50.7, "1000 K": 63.3}, "isochoric_heat_capacity_J_per_K_mol_atoms": {"50 K": 7.6, "100 K": 15.6, "200 K": 21.7, "298 K": 23.3, "600 K": 24.5, "1000 K": 24.8}, "isochoric_specific_heat_at_298_K_J_per_g_K": 0.352, "mean_on_site_force_constant_N_per_m": {"Sr": 73, "Sn": 168, "P": 104}, "rms_displacement_along_one_axis_at_298_K_Å": {"Sr": 0.1, "Sn": 0.088, "P": 0.095}, "rms_displacement_along_one_axis_at_0_K_Å": {"Sr": 0.044, "Sn": 0.037, "P": 0.053}, "rms_displacement_by_axis_at_298_K_Å": {"Sr": {"a": 0.099, "b": 0.097, "c": 0.103}, "Sn": {"a": 0.088, "b": 0.088, "c": 0.087}, "P": {"a": 0.094, "b": 0.097, "c": 0.094}}}, "structure": {"cell": {"a": 12.171, "b": 13.851, "c": 4.128}, "sites": [["Sr", "2a", 0, 0, 0], ["Sr", "4g", 0.119, 0.2399, 0], ["Sr", "4g", 0.1266, 0.5698, 0], ["Sn", "4h", 0.2158, 0.8963, 0.5], ["P", "4g", 0.1349, 0.8069, 0], ["P", "4h", 0.0789, 0.3953, 0.5], ["P", "4h", 0.1711, 0.0748, 0.5]], "relaxed_in": "r²SCAN+rVV10", "starting_structure": "a calculated one from the Materials Project"}, "ground_state": {"method": "r²SCAN+rVV10", "program": "dft", "energy_above_hull_meV_per_atom": 0, "magnetic_order": "none"}, "notes_on_the_results": {"notes": ["The zone's boundary is listed only where a wave doubles the cell. The softest mode there has 52% of its kinetic energy on Sr, 29% on Sn and 20% on P, and moves the atoms mostly along c.", "The remaining notes are on the crystal's structure and ground state.", "At its size, the gap in r²SCAN+rVV10 is typically 20 to 40% too narrow, by our tests, and can be under half the real one."]}, "run_times": {"this_property": ["r²SCAN+rVV10 single point, 113 runs: from 29 s (26 atoms, 96 k-points) to 2.3 min (52 atoms, 48 k-points) on 16 vCPUs (AMD EPYC), summing to 2.8 h.", "r²SCAN DFPT permittivity and Born charges with their ground state (26 atoms, 81 k-points, 162-point k-mesh for the density and further k-points of its own for the field's response): 4.5 min on 16 vCPUs (AMD EPYC).", "phonopy, phonon spectrum and thermal properties from given force constants (26 atoms): 4 s on 4 vCPUs (AMD EPYC).", "phonopy, phonon density of states from given force constants (26 atoms): 2 s on 4 vCPUs (AMD EPYC).", "phonopy, phonon dispersion from given force constants (26 atoms): 2 s on 4 vCPUs (AMD EPYC).", "Together these used 47 vCPU-hours."]}}